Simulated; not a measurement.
{"formula": "LiNb3Cl8", "space_group": "Cmce", "property": "band gap", "method": {"name": "HSE06, without phonons or spin–orbit coupling, but for the values that name the coupling", "program": "dft", "known_error": "We have no test on such crystals, and in our tests on other compounds of early transition metals HSE06 was usually wider than the measured gap, mostly an edge of absorption, by 0.4 to 1.0 eV."}, "notes": ["Coordinates of k are in the reciprocal axes of the conventional cell."], "values": {"band_gap_eV": 1.36, "gap_type": "direct", "valence_top_at": "Γ", "conduction_bottom_at": "Γ", "least_direct_gap_eV": 1.36, "band_gap_with_spin_orbit_eV": 1.35}, "structure": {"cell": {"a": 12.882, "b": 13.299, "c": 13.506}, "sites": [["Li", "8f", 0, 0.0815, 0.0862], ["Nb", "8d", 0.3396, 0, 0], ["Nb", "8f", 0, 0.0907, 0.3776], ["Nb", "8f", 0, 0.1246, 0.5898], ["Cl", "8d", 0.1343, 0, 0], ["Cl", "8f", 0, 0.0406, 0.7527], ["Cl", "8f", 0, 0.2061, 0.207], ["Cl", "8f", 0, 0.2438, 0.96], ["Cl", "16g", 0.1876, 0.1094, 0.3566], ["Cl", "16g", 0.188, 0.147, 0.6072]], "relaxed_in": "r²SCAN", "starting_structure": "a calculated one from the Materials Project"}, "ground_state": {"method": "r²SCAN", "program": "dft", "energy_above_hull_meV_per_atom": 0, "band_gap_eV": 1.01, "magnetic_order": "none"}, "notes_on_the_results": {"notes": ["The conduction bands are as low at the zone-boundary point k = (0, 1, 0), to within 0.01 eV.", "The gap with spin–orbit coupling is HSE06's, less the 0.01 eV that the coupling takes from the gap in r²SCAN on this structure."]}, "run_times": {"this_property": ["HSE06 single point with band energies (48 atoms, 4 k-points, bands at 3 k-points): 30 s on 32 vCPUs (AMD EPYC).", "r²SCAN+SOC single point with band energies (48 atoms, 8 k-points, with a search for the band edges over many further k-points): 48 s on 16 vCPUs (AMD EPYC).", "Together these used 29 vCPU-minutes.", "Of these, the runs added for a study of the band edges with spin–orbit coupling (methods run: r²SCAN+SOC) used 13 vCPU-minutes.", "A calculation may also rest on runs that weren't added for it."]}}